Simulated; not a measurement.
{"formula": "Na2CaPuSe4", "space_group": "P2/m", "property": "orbital make-up of the electronic states", "method": {"name": "r²SCAN+rVV10, with Löwdin's projections of the states", "program": "our DFT code", "known_error": "In our tests on 61 crystals, our DFT code and VASP agreed within 0.05 eV on a centre and 1 point on a share nine times in ten, but another choice of orbitals often changes a share by 10 to 60% of itself, and typically moves a centre by 0.1 eV, or by 0.3 for an early metal's d and 0.7 for a metal's p."}, "notes": ["Our DFT code projects the states on free atoms' orbitals, made orthogonal by Löwdin's method, and our own script averages over energy, so counts and shares are approximate.", "A shell's centre is the mean energy of the middle 80% of its filled states, over all its element's atoms, and its marks are the means around their 10% and 90% points. Its count includes its share of the bonds, so a formally empty shell has one too.", "Energies are from the valence-band top, and states are counted down to −12 eV, or −17 for Pu 6d and Se 4p. A shell may have gaps between its marks, so its centre is a mean and needn't be a level. Weight in a distant band can pull a mark far out, and the centre too.", "In reality the 5f states of Pu are much changed by spin–orbit coupling and by correlation, which are left out, so their figures are only a rough guide.", "The shares of the highest filled and the lowest empty state are means over any states that are degenerate with them. Those within 0.3 eV can differ, since a flatter band nearby can outweigh that state.", "The rest of the states lies in shells that aren't named, such as most elements' outer s, or in no orbital, as between the atoms. Most metals' empty p shells aren't projected on, so their neighbours' counts and shares take in part of that weight.", "The empty d shell of Ca is projected on for the shares, and not for the counts.", "The d shells of Ca and Pu are wide enough to take in part of the neighbours' states, so their weight in the filled states can be too high.", "These states are calculated without spin–orbit coupling, which would split Se 4p.", "The remaining notes are on the crystal's structure and ground state.", "A partly filled 5f shell has several states in r²SCAN, and a calculation can end in one that is up to 0.1 eV per atom above the lowest, with another gap and another ranking of the magnetic orders.", "r²SCAN puts the filled 5f levels of plutonium too high and the empty ones too low, so the real gap may be much wider than r²SCAN's.", "r²SCAN+rVV10 can choose the wrong magnetic order, or give one to a crystal that really has none."], "caution": "The crystal's structure or ground state is in some doubt; see the notes after the results.", "structure": {"cell": {"a": 7.179, "b": 4.196, "c": 7.215, "beta": 109.13}, "sites": [["Na", "1a", 0, 0, 0], ["Na", "1e", 0.5, 0.5, 0], ["Ca", "1f", 0, 0.5, 0.5], ["Pu", "1g", 0.5, 0, 0.5], ["Se", "2m", 0.2575, 0, 0.7337], ["Se", "2n", 0.2657, 0.5, 0.2678]], "relaxed_in": "r²SCAN+rVV10", "starting_structure": "a calculated one from the Alexandria database"}, "values": {"filled_shells": {"Pu 6d": {"electrons_per_atom": 2.4, "centre_eV": null, "lower_mark_eV": null, "upper_mark_eV": -1.2}, "Pu 5f": {"electrons_per_atom": 5.1, "centre_eV": -1.2, "lower_mark_eV": -1.9, "upper_mark_eV": -0.3}, "Se 4p": {"electrons_per_atom": 4.9, "centre_eV": -1.49, "lower_mark_eV": -2.7, "upper_mark_eV": -0.5}}, "shares_within_0.3_eV_of_the_valence_band_top_percent": {"Se 4p": 60, "Pu 5f": 36, "Ca 3d": 1, "Pu 6d": 1, "the rest": 2}, "shares_within_0.3_eV_of_the_conduction_band_bottom_percent": {"Pu 5f": 76, "Se 4p": 20, "Ca 3d": 1, "Pu 6d": 1, "the rest": 2}, "shares_of_the_highest_filled_state_percent": {"Pu 5f": 55, "Se 4p": 44, "the rest": 1}, "shares_of_the_lowest_empty_state_percent": {"Pu 5f": 77, "Se 4p": 18, "Ca 3d": 1, "the rest": 3}}, "ground_state": {"method": "r²SCAN+rVV10", "program": "our DFT code", "energy_above_hull_meV_per_atom": 12, "magnetic_order": "antiferromagnetic"}, "notes_on_the_results": {"notes": ["Part of Pu 6d lies far down, among the s bands, which pull its lower mark down to −11.7 eV, and can pull its centre too, which comes out at −3.75 eV, so neither is given as a value.", "The remaining notes are on the crystal's structure and ground state.", "The ground state's moments on plutonium are the spins alone, without the orbital moments that spin–orbit coupling brings. The real moments on plutonium, and their order, may be quite different, or they may vanish."]}, "run_times": {"this_property": ["Our DFT code, r²SCAN+rVV10 single point with density of states, 2 runs (16 atoms, 100 k-points, 448-point k-mesh for the density of states, spin-polarised): 2.2 to 2.3 min each on 16 vCPUs (Intel Xeon).", "Of these, the runs added for the analysis of the shells (methods run: r²SCAN+rVV10) used 35 vCPU-minutes.", "Of these, the runs added for the analysis of the band edges (methods run: r²SCAN+rVV10) used 37 vCPU-minutes.", "A calculation may also rest on runs that weren't added for it."]}}